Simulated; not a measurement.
{"formula": "RbCoAsCl6", "space_group": "C2", "property": "relaxed structure and formation energy", "method": {"name": "r²SCAN+U+rVV10 (U = 2.3 eV on Co)", "program": "dft", "known_error": "On oxides and halides with a U in our tests, it missed measured formation enthalpies by 0.03 eV per atom and volumes by 2% on average. Its competing phases and elements may have used any of our builds. Put on one zero, their energies agreed within 0.13 meV per atom in nine of ten, but about one magnetic run in fifty ended in another state."}, "notes": ["A learned potential took the relaxation's first steps, and DFT finished it. No distortion of lower symmetry was looked for, except any that an order of spins or orbitals brings, so the crystal may be unstable against one.", "The hull is built from a list of measured and predicted phases of these elements, in the same method. Most of those were relaxed by a learned potential and then loosely by DFT, which in a few left the potential's cell as it was.", "The energies of the metals with a U, and of O₂, F₂ and Cl₂, each have a shift that is fitted to measured formation enthalpies.", "A label such as Cl1 counts that element's sites, in the structure's order.", "The crystal's structure is within 0.1 Å of space group P312.", "The formation energy is relative to bcc Rb, Co's fitted energy, grey As and Cl₂'s fitted energy.", "Our list of phases has no other structure of this formula, so none was compared.", "In our tests on five chlorides and bromides, the gap in r²SCAN with a U was up to 1.5 eV too narrow.", "r²SCAN+U+rVV10 can choose the wrong magnetic order, or give one to a crystal that really has none.", "With a U, an order of the d orbitals can distort a crystal far more than it really does."], "caution": "Some of these results are doubtful; see the notes after them.", "values": {"formation_energy_eV_per_atom": -1.174, "energy_above_hull_meV_per_atom": 70, "band_gap_eV": 2.83, "gap_is_direct": true, "least_direct_gap_eV": 2.83, "density_g_per_cm3": 2.79, "volume_Å3_per_atom": 28.54, "magnetic_order": "ferromagnetic", "kind_of_order_is_decided_in_this_method": false, "net_moment_μB_per_formula_unit": 3.0, "dimensions_of_bonding": 3, "is_polar": false, "nearest_neighbours_Å": {"Co–Cl": 2.45, "As–Cl": 2.5, "Rb–Cl": 3.23}, "neighbours": {"Rb": "6 Cl at 3.23 Å [RbCl₆ octahedron, angles 78 to 102°]", "Co": "6 Cl at 2.45 Å [CoCl₆ octahedron, angles 84 to 97°]", "As": "6 Cl at 2.50 Å [AsCl₆ octahedron, angles 82 to 97°]", "Cl1": "1 Co at 2.45 Å, 1 As at 2.50 Å (Co–Cl–As 97°) and 1 Rb at 3.23 Å", "Cl2": "1 Co at 2.45 Å, 1 As at 2.50 Å (Co–Cl–As 96°) and 1 Rb at 3.23 Å", "Cl3": "1 Co at 2.45 Å, 1 As at 2.50 Å (Co–Cl–As 96°) and 1 Rb at 3.23 Å"}, "lowest_mixture_of_other_formulas": [{"formula": "Rb3As2Cl9", "space_group": "P-3m1", "share_of_atoms": 0.518, "formation_energy_eV_per_atom": -1.483, "structure_is_from": "OQMD"}, {"formula": "CoCl2", "space_group": "R-3m", "share_of_atoms": 0.333, "formation_energy_eV_per_atom": -1.06, "structure_is_from": "the Materials Project"}, {"formula": "AsCl3", "space_group": "P2_12_12_1", "share_of_atoms": 0.148, "formation_energy_eV_per_atom": -0.821, "structure_is_from": "the Materials Project"}], "energy_above_that_mixture_meV_per_atom": 70}, "structure": {"cell": {"a": 6.376, "b": 11.092, "c": 7.264, "beta": 90.11}, "sites": [["Rb", "2a", 0, 0, 0], ["Co", "2b", 0, 0.667, 0.5], ["As", "2b", 0, 0.3338, 0.5], ["Cl", "4c", 0.1275, 0.5031, 0.6973], ["Cl", "4c", 0.178, 0.8152, 0.6944], ["Cl", "4c", 0.1882, 0.1824, 0.6956]], "relaxed_in": "r²SCAN+U+rVV10 (U = 2.3 eV on Co)", "before_relaxation": {"source": "a calculated one from the Alexandria database", "space_group": "P312", "cell": {"a": 6.503, "c": 7.409}, "sites": [["Rb", "1a", 0, 0, 0], ["Co", "1d", "1/3", "2/3", 0.5], ["As", "1f", "2/3", "1/3", 0.5], ["Cl", "6l", 0.0086, 0.3796, 0.6912]]}}, "notes_on_the_results": {"notes": ["Another state ties with parallel spins, which are shown by convention.", "The lowest orders that were compared lie within 1 meV per magnetic atom of each other, so in this method the crystal would order only below about 10 K, if at all, unless other pairs of spins couple more strongly.", "The crystal's relaxation began in space group P312 with 9 atoms in the primitive cell, and didn't keep that symmetry.", "Through its 6 Cl, Co shares edges with 3 As. Through its 6 Cl, As shares edges with 3 Co. That count leaves out Rb.", "The magnetic order is undecided, since the lowest states are too close to rank with confidence.", "The gap depends on the order: in r²SCAN+U+rVV10 and on the same k-points, another state, with opposed spins and no net moment, has a gap that is 0.07 eV wider.", "Occupations of the d shells' natural orbitals, out of 1 for each spin, with U = 2.3 eV on Co: Co, majority 1.00 × 5 and minority 0.99 × 2, 0.13 × 2, 0.04.", "The electrons with a U may settle in several states, and this is the lowest that a search found in this cell. The orbitals with a U have less symmetry than the starting structure, and the atoms were free to follow.", "The band gap is direct, at a point near k = (0.2, 0, −0.5). Both edges of the gap belong to the minority spin. The conduction bands are as low at Γ, to within 0.01 eV. Here k is in the reciprocal axes of the conventional cell."]}, "run_times": {"relaxation_and_ground_state": ["The learned potential PET-OMat, first guess at the structure, which DFT may not use (9 atoms): 8 s on 4 vCPUs (AMD EPYC).", "r²SCAN+U+rVV10 single point (9 atoms, 4×4×4 k-mesh, spin-polarised): 21 s on 4 vCPUs (AMD EPYC).", "r²SCAN+U+rVV10 search for the lowest filling of the orbitals, 3 runs (9 atoms, 12 k-points, spin-polarised, light settings): 12 to 94 s each on 4 vCPUs (AMD EPYC), summing to 2.8 min.", "r²SCAN+U+rVV10 single point, 15 runs (9 atoms): from 5 s (36 k-points, light settings) to 16 s (4×4×4 k-mesh, spin-polarised) on 4 vCPUs (AMD EPYC), summing to 2.5 min.", "r²SCAN+U+rVV10 single point, 5 runs (18 atoms, spin-polarised, light settings): from 6 s (20 k-points) to 18 s (24 k-points) on 16 vCPUs, summing to 50 s.", "r²SCAN+U+rVV10 relaxation, 5 runs (spin-polarised): from 13 s (9 atoms, 36 k-points, 6 steps) to 1.9 min (18 atoms, 72 k-points, 2 steps) on 16 vCPUs, summing to 3.6 min.", "r²SCAN+U+rVV10 single point with band energies, 2 runs (9 atoms, 144 k-points, spin-polarised): 15 s (bands at 92 k-points) and 26 s (bands at 26 k-points) on 16 vCPUs.", "Together these used 1.7 vCPU-hours."]}}